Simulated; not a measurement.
{"formula": "Ga27As26N", "space_group": "P1", "property": "surface energy and band edges", "of": {"face": "(0 1 0)", "terminations": ["Ga, with As at 0.32 Å, Ga at 0.44 Å, As at 0.76 Å and Ga at 1.08 Å beneath it as cut", "As, with GaAs at 0.37 Å and GaAs at 0.78 Å beneath it as cut"]}, "method": {"name": "r²SCAN on a slab", "program": "dft"}, "notes": ["The cut breaks 9.2 Ga–As (2.43 to 2.50 Å) bonds per nm², for the two new faces together.", "The slab's two sides differ, so its energy and stress are their means, and any pair of numbers is in the order of the terminations.", "The slab is bare and stoichiometric. A learned potential (PET-OMat) chose its cut."], "caution": "Some of these results are doubtful; see the notes after them.", "values": {"mean_surface_energy_J_per_m2": null, "ionisation_energy_eV": null, "electron_affinity_eV": null}, "structure": {"cell": {"a": 6.882, "b": 13.181, "c": 14.335, "alpha": 67.9, "beta": 85.42, "gamma": 85.01}, "sites": [["Ga", "1a", 0, 0, 0], ["Ga", "1a", 0.0177, 0.1609, 0.4059], ["Ga", "1a", 0.0405, 0.0774, 0.6989], ["Ga", "1a", 0.1148, 0.2237, 0.1156], ["Ga", "1a", 0.1475, 0.2975, 0.8168], ["Ga", "1a", 0.1812, 0.3713, 0.5194], ["Ga", "1a", 0.2198, 0.4449, 0.2231], ["Ga", "1a", 0.2599, 0.5225, 0.9256], ["Ga", "1a", 0.2938, 0.5942, 0.6295], ["Ga", "1a", 0.3386, 0.6636, 0.334], ["Ga", "1a", 0.3704, 0.7435, 0.0373], ["Ga", "1a", 0.4067, 0.8224, 0.7366], ["Ga", "1a", 0.4372, 0.8952, 0.4421], ["Ga", "1a", 0.482, 0.9686, 0.1477], ["Ga", "1a", 0.5194, 0.041, 0.8449], ["Ga", "1a", 0.573, 0.1292, 0.5289], ["Ga", "1a", 0.605, 0.1901, 0.2831], ["Ga", "1a", 0.6293, 0.2587, 0.9705], ["Ga", "1a", 0.6667, 0.3339, 0.6692], ["Ga", "1a", 0.7044, 0.3786, 0.3759], ["Ga", "1a", 0.7416, 0.4822, 0.0754], ["Ga", "1a", 0.7755, 0.5571, 0.7779], ["Ga", "1a", 0.8087, 0.6281, 0.4793], ["Ga", "1a", 0.8485, 0.6998, 0.1887], ["Ga", "1a", 0.8888, 0.7797, 0.8882], ["Ga", "1a", 0.9213, 0.8525, 0.5898], ["Ga", "1a", 0.9612, 0.9253, 0.2972], ["As", "1a", 0.0252, 0.804, 0.0298], ["As", "1a", 0.0615, 0.8817, 0.7291], ["As", "1a", 0.0897, 0.9627, 0.4333], ["As", "1a", 0.1371, 0.0294, 0.1391], ["As", "1a", 0.1745, 0.1032, 0.8408], ["As", "1a", 0.2103, 0.1797, 0.5378], ["As", "1a", 0.2466, 0.2488, 0.259], ["As", "1a", 0.2868, 0.3262, 0.9562], ["As", "1a", 0.3226, 0.3991, 0.6586], ["As", "1a", 0.368, 0.4664, 0.363], ["As", "1a", 0.3983, 0.5482, 0.066], ["As", "1a", 0.4342, 0.6257, 0.7666], ["As", "1a", 0.4671, 0.6983, 0.4716], ["As", "1a", 0.5096, 0.7718, 0.1768], ["As", "1a", 0.5456, 0.8452, 0.8783], ["As", "1a", 0.5833, 0.927, 0.577], ["As", "1a", 0.6216, 0.9983, 0.2883], ["As", "1a", 0.6572, 0.0671, 0.9875], ["As", "1a", 0.6947, 0.1435, 0.6832], ["As", "1a", 0.7669, 0.2855, 0.1136], ["As", "1a", 0.8032, 0.3612, 0.8104], ["As", "1a", 0.836, 0.4308, 0.5079], ["As", "1a", 0.8742, 0.5021, 0.2193], ["As", "1a", 0.9155, 0.5848, 0.917], ["As", "1a", 0.9494, 0.6567, 0.6188], ["As", "1a", 0.9932, 0.7295, 0.3248], ["N", "1a", 0.7264, 0.2146, 0.3984]], "relaxed_in": "r²SCAN", "starting_structure": "a calculated one from the Open Quantum Materials Database", "slab": {"atoms": 108, "thickness_A": 24.4, "surface_cell": {"a": 6.88, "b": 14.33, "gamma": 94.6}}}, "ground_state": {"method": "r²SCAN", "program": "dft", "energy_above_hull_meV_per_atom": 28, "magnetic_order": "none"}, "notes_on_the_results": {"notes": ["As cut, the slab seems to have an electric field inside, from a polar cut or from charge that passes between its sides, and it wasn't relaxed. Another termination of this face needn't have one. Such a field tilts a slab's levels, and makes its energy depend on its thickness. So its figures are unreliable, and none is given as a value.", "The remaining notes are on the crystal's structure and ground state.", "At its size, the gap in r²SCAN is typically 20 to 40% too narrow, by our tests, and can be under half the real one."], "on_the_method": {"known_error": "None applies, since it gives no value."}}, "run_times": {"this_property": ["The learned potential PET-OMat, first guess at the structure, which DFT may not use (54 atoms): 14 s on 4 vCPUs (AMD EPYC).", "The learned potential PET-OMat, screening and relaxations of candidate slabs, 5 runs (at most 128 atoms): from 1.7 min (1 face) to 13 min (12 faces) on 16 vCPUs, summing to 24 min.", "r²SCAN single point, 26 runs: from 44 s (54 atoms, 30 k-points) to 9.1 min (162 atoms, 20 k-points, cell with vacuum) on 16 vCPUs, summing to 1.7 h.", "r²SCAN single point, 2 runs (54 atoms, 36 k-points): 8.3 to 8.8 min each on 4 vCPUs (Intel Xeon).", "r²SCAN single point, 5 runs: from 5.7 min (216 atoms, 9 k-points, cell with vacuum) to 20 min (216 atoms, 20 k-points, cell with vacuum) on 32 vCPUs, summing to 68 min.", "r²SCAN relaxation in a fixed cell (108 atoms, 4 k-points, cell with vacuum, 4 steps): 7 s on one H100 GPU.", "r²SCAN relaxation in a fixed cell, 3 runs (4 k-points, cell with vacuum, 5 steps): from 1.7 min (108 atoms) to 2.9 min (162 atoms) on 16 vCPUs (AMD EPYC), summing to 7.1 min.", "r²SCAN single point with band energies, 4 runs: from 20 s (54 atoms, 12 k-points, bands at 1 k-point) to 8.4 min (162 atoms, 6 k-points, bands at 14 k-points, cell with vacuum) on 16 vCPUs (AMD EPYC), summing to 18 min.", "HSE06 single point (54 atoms, 4 k-points): 1.7 min on 32 vCPUs (AMD EPYC).", "Together these used 78 vCPU-hours and 7 s of an H100.", "These runs were for 10 cuts of its faces together."]}}